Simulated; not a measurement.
{"formula": "Mg2SnO4", "space_group": "P4_122", "property": "band gap", "method": {"name": "HSE06, without phonons or spin–orbit coupling, but for the values that name the coupling", "program": "dft"}, "notes": ["The change that spin–orbit coupling makes to the gap is from HSE06 made self-consistent with it."], "structure": {"cell": {"a": 6.113, "c": 8.635}, "sites": [["Mg", "4a", 0, 0.2326, 0], ["Mg", "4c", 0.251, 0.251, 0.375], ["Sn", "4b", 0.5, 0.2343, 0], ["O", "8d", 0.0132, 0.2532, 0.7578], ["O", "8d", 0.2552, 0.4782, 0.9905]], "relaxed_in": "r²SCAN", "starting_structure": "a calculated one from the Alexandria database"}, "values": {"band_gap_eV": 4.75, "gap_type": "indirect", "valence_top_at": "X", "conduction_bottom_at": "Γ", "least_direct_gap_eV": 4.85, "least_direct_gap_at": "Γ", "band_gap_with_spin_orbit_eV": 4.75, "least_direct_gap_with_spin_orbit_eV": 4.85}, "ground_state": {"method": "r²SCAN", "program": "dft", "energy_above_hull_meV_per_atom": 0, "band_gap_eV": 3.77, "band_gap_with_spin_orbit_eV": 3.77, "magnetic_order": "none"}, "notes_on_the_results": {"on_the_method": {"known_error": "In our tests on crystals other than halides to which it gave 4 to 6 eV, HSE06 missed 14 measured band gaps by 0.4 eV on average, nearly always too narrow, and 28 edges of absorption by as much, either way."}}, "run_times": {"this_property": ["HSE06 single point with band energies, 2 runs (28 atoms, bands at 1 k-point): 28 s (18 k-points) and 31 s (3×3×3 k-mesh) on 16 vCPUs (AMD EPYC).", "HSE06+SOC single point with band energies (28 atoms, 18 k-points, bands at 1 k-point): 1.8 min on 32 vCPUs (AMD EPYC).", "Together these used 73 vCPU-minutes."]}}